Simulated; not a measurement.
{"formula": "RbBi3S5", "space_group": "Pnma", "property": "refractive index and optical absorption", "method": {"name": "r²SCAN with spin–orbit coupling, by independent particles, with the shift that would give HSE06's gap without the coupling, and without excitons, local fields or phonons", "program": "dft", "known_error": "In our tests it missed 15 measured gaps of compounds of Tl, Pb or Bi by 0.4 eV on average, mostly too low, and eight refractive indices were 4% too high."}, "notes": ["Each transition is smeared by 0.1 eV, which limits how well an onset is placed.", "The remaining notes are on the crystal's structure and ground state.", "Without spin–orbit coupling, the gap in r²SCAN+rVV10 of a compound of Pb, Bi or Po can be far wider than the real one, as it is in PbTe and Bi₂Te₃.", "With spin–orbit coupling a gap in r²SCAN+rVV10 is usually too narrow, so it needn't be nearer the real one than the gap without."], "caution": "Some of these results are doubtful; see the notes after them.", "values": {"refractive_index_at_long_wavelengths": 3.22, "electronic_permittivity": 10.4, "refractive_index_at_589_nm": 4.02, "refractive_index_at_589_nm_by_polarisation": {"along a": 3.75, "along b": 4.25, "along c": 4.04}, "birefringence_at_long_wavelengths": 0.191, "birefringence_at_589_nm": 0.494, "abbe_number": null, "onset_of_direct_absorption_at_1_per_μm_eV": 1.68, "onset_above_band_gap_eV": 0.09, "onset_of_direct_absorption_at_10_per_μm_eV": 1.92, "direct_absorption_at_589_nm_per_μm": 16, "efficiency_of_an_ideal_solar_cell_0.5_μm_thick_by_direct_absorption_percent": 27.0}, "structure": {"cell": {"a": 11.758, "b": 4.063, "c": 21.107}, "sites": [["Rb", "4c", 0.0036, 0.25, 0.1083], ["Bi", "4c", 0.1317, 0.25, 0.6434], ["Bi", "4c", 0.1492, 0.25, 0.307], ["Bi", "4c", 0.324, 0.25, 0.9739], ["S", "4c", 0.0148, 0.25, 0.4191], ["S", "4c", 0.2151, 0.25, 0.8663], ["S", "4c", 0.2418, 0.25, 0.1875], ["S", "4c", 0.2996, 0.25, 0.5257], ["S", "4c", 0.4902, 0.25, 0.759]], "relaxed_in": "r²SCAN+rVV10", "starting_structure": "a calculated one from the Materials Cloud three-dimensional crystals database, as copied in the data set Massive Atomic Diversity"}, "ground_state": {"method": "r²SCAN+rVV10", "program": "dft", "energy_above_hull_meV_per_atom": 0, "magnetic_order": "none"}, "notes_on_the_results": {"notes": ["Every transition is moved up by 0.30 eV, which without the coupling would make the least direct gap 2.04 eV, as in HSE06. The coupling narrows r²SCAN's least direct gap by 0.36 eV, to 1.38 eV, which the shift makes 1.68 eV. It narrows r²SCAN's band gap by 0.42 eV, and the same change turns the 2.00 eV in HSE06 into 1.59 eV.", "The absorption at 589 nm is rough: near that height above the edge, a sum on this k-mesh without the coupling is up to 30% off the converged absorption. The absorption that is given below without the coupling is the converged one.", "The polarisations' onsets lie close together: their spread, from where one reaches 1 per μm to where all do, is 0.02 eV.", "Up to 9 eV, the mean ε₂, smoothed by 0.1 eV, has a peak of 15 at 3.3 eV.", "Light of 589 nm lies above the direct gap, so the index there is the real part of a complex one, which we haven't tested and which can change fast with the wavelength. The mean index doesn't rise from 656 nm to 486, where it is 4.10 and 4.05, so it has no Abbe number.", "Sunlight (AM1.5G) offers 25.9 mA/cm² above the band gap of 1.59 eV, of which a film 500 nm thick on a mirror, with no reflection at its front, absorbs 22.8 by direct transitions. With only the radiative loss of a perfect absorber with that gap, a film's efficiency would be 27.0%.", "Without the coupling, by the same functional and shift, absorption would reach 1 per μm at 2.21 eV, which is 0.21 eV above its band gap of 2.00 eV; the spread between polarisations would be 0.32 eV; at 589 nm the absorption would be 0.21 per μm and the index 3.56; a film's efficiency would be 17.0%.", "The remaining notes are on the crystal's structure and ground state.", "The ground state's band edges weren't searched for again with spin–orbit coupling, so its gap with that may be too wide."]}, "run_times": {"this_property": ["r²SCAN single point (36 atoms, 10 k-points): 30 s on 4 vCPUs (AMD EPYC).", "r²SCAN single point (36 atoms, 40 k-points): 18 s on 16 vCPUs (AMD EPYC).", "r²SCAN single point with band energies, 4 runs (36 atoms, 10 k-points): from 10 s (bands at 5 k-points) to 25 s (bands at 33 k-points) on 16 vCPUs (AMD EPYC), summing to 64 s.", "HSE06 single point with band energies (36 atoms, 6 k-points, bands at 9 k-points): 54 s on 32 vCPUs (AMD EPYC).", "r²SCAN+SOC single point with band energies (36 atoms, 10 k-points, with a search for the band edges over many further k-points): 64 s on 16 vCPUs (AMD EPYC).", "r²SCAN+SOC single point with independent-particle optics (36 atoms, 24 k-points, 192-point k-mesh for the optics, 692 bands): 15 min on 16 vCPUs (AMD EPYC).", "r²SCAN single point with independent-particle optics (36 atoms, 24 k-points, 192-point k-mesh for the optics, 346 bands): 1.9 min on 16 vCPUs (AMD EPYC).", "r²SCAN single point with independent-particle optics (36 atoms, 20 k-points, 10-point k-mesh for the optics, 346 bands, k·p interpolation between the k-points): 3.4 min on 4 vCPUs (AMD EPYC).", "Together these used 5.9 vCPU-hours."]}}